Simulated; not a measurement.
{"formula": "LaPdGaAl2", "space_group": "Imm2", "property": "electric field gradients and quadrupole couplings", "method": {"name": "r²SCAN", "program": "our DFT code", "known_error": "In our tests on 74 crystals, 83 quadrupole couplings of various elements lay typically 10% from the measured ones, and within 25% four times in five, though small ones can be far off."}, "notes": ["The gradients are for atoms at rest. Vzz is the tensor's principal value of largest size. A coupling is the size of eQVzz/h, for the isotope's tabulated quadrupole moment Q (Stone, IAEA, INDC(NDS)-0833, 2021). A site's number counts its element's sites in the structure's order.", "The gradient at Pd is what is left of large parts that cancel. In our repeats of gradients over 0.3 × 10²¹ V/m² that passed our other checks, our DFT code's and VASP's sizes differed by over a quarter at 3 of 36 sites of Pd and 12 of 55 of Pt."], "caution": "Some of these results are doubtful; see the notes after them.", "values": {"sites": {"La": {"Vzz_1e21_V_per_m2": 7.2, "asymmetry": 0.1, "isotope": "139La", "quadrupole_coupling_size_MHz": 35.8, "highest_NQR_line_MHz": 7.67}, "Pd": {"Vzz_1e21_V_per_m2": -2.21, "asymmetry": 0.52, "isotope": "105Pd", "quadrupole_coupling_size_MHz": 35.2, "highest_NQR_line_MHz": 10.1}, "Ga": {"Vzz_1e21_V_per_m2": 5.43, "asymmetry": 0.66, "isotope": "69Ga", "quadrupole_coupling_size_MHz": 22.5, "highest_NQR_line_MHz": 12.0}, "Al1": {"Vzz_1e21_V_per_m2": 0.5, "asymmetry": 0.94, "Vzz_axis": "along a", "isotope": "27Al", "quadrupole_coupling_size_MHz": 1.79, "highest_NQR_line_MHz": 0.478}, "Al2": {"Vzz_1e21_V_per_m2": 2.41, "asymmetry": 0.68, "Vzz_axis": "along b", "isotope": "27Al", "quadrupole_coupling_size_MHz": 8.54, "highest_NQR_line_MHz": 2.38}}}, "structure": {"cell": {"a": 4.321, "b": 4.413, "c": 10.636}, "sites": [["La", "2a", 0, 0, 0], ["Pd", "2a", 0, 0, 0.3626], ["Ga", "2b", 0, 0.5, 0.2446], ["Al", "2a", 0, 0, 0.5949], ["Al", "2b", 0, 0.5, 0.7462]], "relaxed_in": "r²SCAN", "starting_structure": "a calculated one from the Alexandria database"}, "ground_state": {"method": "r²SCAN", "program": "our DFT code", "energy_above_hull_meV_per_atom": 66, "magnetic_order": "none"}, "notes_on_the_results": {"notes": ["By Löwdin's projections, Al1's p orbital along the axis of Vzz holds 0.70 electrons, and the two across it 0.74 each on average; Al2's p orbital along the axis of Vzz holds 0.61 electrons, and the two across it 0.76 each on average. These counts move charge from anions to cations, so they compare only between sites with like neighbours, and to about 0.03 electron. In our tests an imbalance of under 0.2 electron followed the gradient poorly.", "At La, Pd and Ga, a coarser mesh of k-points may change the gradient by up to a quarter, or by 0.04 × 10²¹ V/m² where it is small.", "Where the asymmetry is near 1, Vzz's sign and axis say little."]}, "run_times": {"this_property": ["Our DFT code, r²SCAN single point with electric field gradients (5 atoms, 3,840 k-points): 21 s on 16 vCPUs (AMD EPYC).", "Our DFT code, r²SCAN single point with electric field gradients (5 atoms, 1,944 k-points): 45 s on 4 vCPUs (AMD EPYC).", "Our DFT code, r²SCAN single point (5 atoms, 864 k-points): 28 s on 4 vCPUs (AMD EPYC).", "Together these used 10 vCPU-minutes."]}}